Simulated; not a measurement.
{"formula": "Na3Pd3RhO8", "space_group": "C2/m", "property": "band gap", "method": {"name": "HSE06, without phonons or spin–orbit coupling, but for the values that name the coupling", "program": "dft", "known_error": "In our tests on 13 compounds of Ru, Rh or Os without moments, to which it gave under 2.3 eV, HSE06's gap was always wider than the measured one, by 0.35 eV on average."}, "notes": ["The change that spin–orbit coupling makes to the gap is from HSE06 made self-consistent with it.", "Coordinates of k are in the reciprocal axes of the conventional cell."], "caution": "The crystal's structure or ground state is in some doubt; see the notes after the results.", "values": {"band_gap_eV": 0.92, "gap_type": "indirect", "valence_top_at": "zone-boundary point k = (0, 0, 0.5)", "conduction_bottom_at": "zone-boundary point k = (1, 0, 0)", "least_direct_gap_eV": 1.45, "least_direct_gap_at": "zone-boundary point k = (1, 0, 0)", "band_gap_with_spin_orbit_eV": 0.92, "least_direct_gap_with_spin_orbit_eV": 1.41}, "structure": {"cell": {"a": 11.214, "b": 6.036, "c": 6.197, "beta": 120.36}, "sites": [["Na", "2a", 0, 0, 0], ["Na", "4e", 0.25, 0.25, 0], ["Pd", "2d", 0, 0.5, 0.5], ["Pd", "4f", 0.25, 0.25, 0.5], ["Rh", "2c", 0, 0, 0.5], ["O", "4i", 0.2154, 0, 0.6852], ["O", "4i", 0.2253, 0, 0.2616], ["O", "8j", 0.0382, 0.256, 0.3247]], "relaxed_in": "r²SCAN", "starting_structure": "a calculated one from the Alexandria database"}, "ground_state": {"method": "r²SCAN", "program": "dft", "energy_above_hull_meV_per_atom": 87, "band_gap_eV": 0.0, "magnetic_order": "none"}, "notes_on_the_results": {"notes": ["The structure was relaxed as a metal's, since r²SCAN leaves it no gap.", "The remaining notes are on the crystal's structure and ground state.", "The ground state's bands, in r²SCAN, touch or overlap only slightly, and that functional can close a real gap."]}, "run_times": {"this_property": ["HSE06 single point with band energies, 2 runs (15 atoms, bands at 6 k-points): 48 s (100 k-points) and 51 s (60 k-points) on 16 vCPUs (Intel Xeon).", "HSE06 single point, 2 runs (15 atoms): 22 s (60 k-points) and 68 s (100 k-points) on 16 vCPUs (Intel Xeon).", "r²SCAN+SOC single point with band energies (15 atoms, 162 k-points, with a search for the band edges over many further k-points): 25 s on 16 vCPUs (Intel Xeon).", "HSE06+SOC single point with band energies (15 atoms, 60 k-points, bands at 2 k-points): 2.4 min on 32 vCPUs (Intel Xeon).", "Together these used 2.2 vCPU-hours."]}}